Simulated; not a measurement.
{"formula": "Sr2Mg4AgAu3", "space_group": "P-4m2", "property": "electric field gradients and quadrupole couplings", "method": {"name": "r²SCAN", "program": "dft", "known_error": "These runs use's own PAW data, which differ from the ground state's."}, "notes": ["The gradients are for atoms at rest. Vzz is the tensor's principal value of largest size. A coupling is the size of eQVzz/h, for the isotope's tabulated quadrupole moment Q (Stone, IAEA, INDC(NDS)-0833, 2021). A site's number counts its element's sites in the structure's order.", "Spin–orbit coupling is left out, which can move the gradients at and beside Au. In our tests it moved some heavy elements' by next to nothing, and Bi's in Bi₂Se₃ by over half."], "caution": "Some of these results are doubtful; see the notes after them.", "structure": {"cell": {"a": 4.701, "c": 10.888}, "sites": [["Sr", "2g", 0, 0.5, 0.2598], ["Mg", "1a", 0, 0, 0], ["Mg", "1b", 0.5, 0.5, 0], ["Mg", "2g", 0, 0.5, 0.6215], ["Ag", "1c", 0.5, 0.5, 0.5], ["Au", "1d", 0, 0, 0.5], ["Au", "2g", 0, 0.5, 0.8666]], "relaxed_in": "r²SCAN", "starting_structure": "a calculated one from the Alexandria database"}, "values": {"sites": {"Sr": {"Vzz_1e21_V_per_m2": 1.17, "asymmetry": 0.18, "isotope": "87Sr", "quadrupole_coupling_size_MHz": 8.66, "highest_NQR_line_MHz": 1.44}, "Mg1": {"Vzz_1e21_V_per_m2": 0.61, "asymmetry": 0.0, "isotope": "25Mg", "quadrupole_coupling_size_MHz": 2.93, "highest_NQR_line_MHz": 0.88}, "Mg2": {"Vzz_1e21_V_per_m2": 0.62, "asymmetry": 0.0, "isotope": "25Mg", "quadrupole_coupling_size_MHz": 2.98, "highest_NQR_line_MHz": 0.895}, "Mg3": {"Vzz_1e21_V_per_m2": -0.67, "asymmetry": 0.96, "isotope": "25Mg", "quadrupole_coupling_size_MHz": 3.24, "highest_NQR_line_MHz": 0.862}, "Ag": {"Vzz_1e21_V_per_m2": 4.29, "asymmetry": 0.0}, "Au1": {"Vzz_1e21_V_per_m2": 9.73, "asymmetry": 0.0, "Vzz_axis": "along c", "isotope": "197Au", "quadrupole_coupling_size_MHz": 129, "highest_NQR_line_MHz": 64.3}, "Au2": {"Vzz_1e21_V_per_m2": -4.76, "asymmetry": 0.07, "Vzz_axis": "along c (towards a neighbouring Mg)", "isotope": "197Au", "quadrupole_coupling_size_MHz": 63.0, "highest_NQR_line_MHz": 31.5}}}, "ground_state": {"method": "r²SCAN", "program": "dft", "energy_above_hull_meV_per_atom": 46, "magnetic_order": "none"}, "notes_on_the_results": {"notes": ["By Löwdin's projections in the DFT code, Au1's d orbitals hold 9.80 electrons, and dxy + dx²−y² − (dxz + dyz)/2 − dz² is +0.01, with z along the axis of Vzz; Au2's d orbitals hold 9.81 electrons, and dxy + dx²−y² − (dxz + dyz)/2 − dz² is 0.00, with z along the axis of Vzz. These counts move charge from anions to cations, so they compare only between sites with like neighbours, and to about 0.03 electron. A positive imbalance makes Vzz more positive, but uneven p orbitals, which aren't counted, often outweigh it.", "The gradient at Au1 and Au2 is less sure than the known error says. Those of linear gold(I) were 11 to 38% too small, and those of square-planar gold(III) up to 1.9 mm/s off, most of all where the measured one is near zero.", "At Sr, Mg1, Mg2, Mg3 and Ag, a coarser mesh of k-points may change the gradient by up to a quarter, or by 0.04 × 10²¹ V/m² where it is small.", "Where the asymmetry is near 1, Vzz's sign and axis say little."]}, "run_times": {"this_property": ["r²SCAN single point with electric field gradients (10 atoms, 1,620 k-points): 2.8 min on 4 vCPUs (Intel Xeon).", "r²SCAN single point with electric field gradients on a coarser k-mesh as a check (10 atoms, 768 k-points): 2.6 min on 4 vCPUs (Intel Xeon).", "r²SCAN single point (10 atoms, 384 k-points): 37 s on 4 vCPUs (AMD EPYC).", "Together these used 24 vCPU-minutes."]}}